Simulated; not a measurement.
{"formula": "BaPdIn", "space_group": "Pbcm", "property": "relaxed structure and formation energy", "method": {"name": "r²SCAN", "program": "dft", "known_error": "On alloys and other crystals with few anions or none in our tests, it missed measured formation enthalpies by 0.05 eV per atom and volumes by 1.5% on average. Its competing phases and elements may have used any of our builds. Put on one zero, their energies agreed within 0.13 meV per atom in nine of ten, but about one magnetic run in fifty ended in another state."}, "notes": ["A learned potential took the relaxation's first steps, and DFT finished it. No distortion of lower symmetry was looked for, except any that an order of spins or orbitals brings, so the crystal may be unstable against one.", "The hull is built from a list of measured and predicted phases of these elements, in the same method. Most of those were relaxed by a learned potential and then loosely by DFT, which in a few left the potential's cell as it was.", "In our tests the cohesive energies of 22 transition metals missed by 0.4 eV per atom on average, and a compound carries its elements' errors in proportion.", "The states at the Fermi level are averaged over about 0.1 eV.", "The formation energy is relative to bcc Ba, fcc Pd (ferromagnetic in r²SCAN, unlike the real metal; the moments lower that metal by about 10 meV per Pd atom) and tetragonal In."], "structure": {"cell": {"a": 6.284, "b": 8.246, "c": 6.458}, "sites": [["Ba", "4d", 0.1414, 0.0866, 0.25], ["Pd", "4d", 0.368, 0.4718, 0.25], ["In", "4c", 0.5995, 0.25, 0]], "relaxed_in": "r²SCAN", "before_relaxation": {"source": "a calculated one, made by putting other elements into a structure from the Materials Project or the Crystallography Open Database and relaxing it with the learned potential PET-OMat", "space_group": "Pbcm", "cell": {"a": 6.379, "b": 8.319, "c": 6.505}, "sites": [["Ba", "4d", 0.1454, 0.0891, 0.25], ["Pd", "4d", 0.3655, 0.4716, 0.25], ["In", "4c", 0.6031, 0.25, 0]]}}, "values": {"formation_energy_eV_per_atom": -0.65, "energy_above_hull_meV_per_atom": 37, "cohesive_energy_eV_per_atom": 3.5, "band_gap_eV": 0.0, "states_at_fermi_level_per_eV_per_atom": 0.52, "unenhanced_sommerfeld_coefficient_mJ_per_K2_per_mol_of_atoms": 1.23, "density_g_per_cm3": 7.12, "volume_Å3_per_atom": 27.88, "magnetic_order": "none", "dimensions_of_bonding": 3, "is_polar": false, "nearest_neighbours_Å": {"Pd–In": 2.81, "Ba–Pd": 3.22}, "neighbours": {"Ba": "5 Pd at 3.22 to 3.56 Å, 6 In (2 at 3.56, 2 at 3.60 and 2 at 4.00 Å) and 2 Ba at 3.95 Å", "Pd": "4 In (2 at 2.81 and 2 at 2.84 Å) and 5 Ba at 3.22 to 3.56 Å", "In": "4 Pd (2 at 2.81 and 2 at 2.84 Å), 2 In at 3.23 Å and 6 Ba (2 at 3.56, 2 at 3.60 and 2 at 4.00 Å)"}, "shortest_distances_of_other_pairs_Å": {"Pd–Pd": 3.66}, "lowest_mixture_of_other_formulas": [{"formula": "Ba2Pd2In", "space_group": "C2/c", "share_of_atoms": 0.417, "formation_energy_eV_per_atom": -0.656, "structure_is_by_analogy": true}, {"formula": "BaPd2In", "space_group": "Pmmn", "share_of_atoms": 0.333, "formation_energy_eV_per_atom": -0.701, "structure_is_from": "OQMD"}, {"formula": "BaIn2", "space_group": "Imma", "share_of_atoms": 0.25, "formation_energy_eV_per_atom": -0.655, "structure_is_from": "the Materials Project"}], "energy_above_that_mixture_meV_per_atom": 21}, "notes_on_the_results": {"notes": ["The crystal lies 37 meV per atom above another structure of this formula, one from Alexandria in space group C2/m. That structure has a formation energy of −0.687 eV per atom and 29.2 Å³ per atom, and is listed with 6 atoms in its primitive cell. On its own mesh of k-points, that structure's gap is zero in r²SCAN.", "No lower state came from starting with parallel spins."]}, "run_times": {"relaxation_and_ground_state": ["The learned potential PET-MAD, first guess at the structure, which DFT may not use (12 atoms): 10 s on 4 vCPUs (AMD EPYC).", "r²SCAN single point, 5 runs (12 atoms): from 11 s (36 k-points, spin-polarised) to 77 s (240 k-points) on 4 vCPUs, summing to 2.9 min.", "r²SCAN relaxation, 2 runs (12 atoms): 56 s (240 k-points, 6 steps) and 1.7 min (120 k-points, 9 steps) on 4 vCPUs (Intel Xeon).", "r²SCAN single point with band energies (12 atoms, 144 k-points, bands at 150 k-points): 52 s on 4 vCPUs (Intel Xeon 6975P-C).", "Together these used 26 vCPU-minutes."]}}